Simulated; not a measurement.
{"title": "On α-AlF₃(01-12) at its fivefold site, SiHCl(CH₃)₂ hands one Cl to one Al atom, and leaves with one of the surface's halogen atoms", "sort": "barrier of a ligand exchange", "process": "A model of a step in thermal atomic layer etching. Materials and reagents are varied systematically, so this pair needn't be a known or workable etch.", "equation": "F* + SiHCl(CH₃)₂ → Cl* + SiHF(CH₃)₂", "notation": "A star marks what is bound to the surface. Each gas is the one written molecule, though some would condense or form dimers, as those of Al and Ga do strongly.", "surface": "α-AlF₃(01-12) at its fivefold site. The reacting atom is one of the top Al atoms, chosen for its low coordination. It starts with 5 F as neighbours, of which no F is terminal. Only paths that hand the ligand to that atom were searched.", "series": [{"series": "On fluorides and fluorinated surfaces, SiHCl(CH₃)₂ hands one Cl to a metal atom, and leaves with one of the surface's halogen atoms", "what_changes": "the surface", "here": "α-AlF₃(01-12) at its fivefold site"}, {"series": "On surfaces of AlF₃, SiHCl(CH₃)₂ hands one Cl to a metal atom, and leaves with one of the surface's halogen atoms", "what_changes": "the face or the site", "here": "α-AlF₃(01-12) at its fivefold site"}, {"series": "On the fivefold site of the (01-12) face of a trifluoride of corner-sharing octahedra, SiHCl(CH₃)₂ hands one Cl to a metal atom, and leaves with one of the surface's halogen atoms", "what_changes": "the compound", "here": "AlF₃"}, {"series": "On α-AlF₃(01-12) at its fivefold site, a reagent hands one Cl to one Al atom, and leaves with one of the surface's halogen atoms", "what_changes": "the reagent", "here": "SiHCl(CH₃)₂"}, {"series": "On α-AlF₃(01-12) at its fivefold site, a compound of Si hands one Cl to one Al atom, and leaves with one of the surface's halogen atoms", "what_changes": "the ligands that stay", "here": "SiHCl(CH₃)₂"}], "method": {"slab": "The slab was cut from the crystal, at r²SCAN+rVV10's lattice, as a stoichiometric and nonpolar one whose ending the learned potential PET-MAD chose. Both its sides were relaxed in r²SCAN+rVV10 before its lowest atoms were held. For this record DFT relaxed all but the 56 held atoms of the slab's 192 (Al₄₈F₁₄₄), in a periodic cell of 13.87 by 13.87 Å at 88° (1.92 nm²) that is 27.5 Å high.", "dft": "Plane-wave PAW DFT, with a cutoff of 570 eV (around which the plane waves fade out), the Γ point alone, Gaussian smearing of 0.02 eV and a dipole correction. Each gas is one molecule in a box, at the same cutoff. Structures were converged on r²SCAN+rVV10's own forces, to 0.03 eV/Å unless a doubt says otherwise, by our optimiser, in which a learned potential only chooses the next point. Each energy is then a single point with a search for lower electronic states, magnetic ones included. The values in HSE06-D3(BJ), rev-vdW-DF2, RPBE and ωB97M-V are such single points on r²SCAN+rVV10's structures, and not those methods' own minima or saddles. RPBE has no dispersion term, so can put a state that dispersion binds, as it does a large adsorbed molecule, far too high.", "search": "Paths were searched with the potential PET-MAD (PET-MAD-S 1.6, learned from r²SCAN without spin), with D3(BJ) added. From 16 choices of reacting atoms it relaxed 211 poses with the bonds half made, tried to climb from 44 of them to saddles, and drove the bonds from 20 other starts, and found 45 paths, repeats included. The choices were of these sorts: Si goes to a terminal F that isn't bonded to that Al atom; Si goes to a bridging F of the same Al atom; Si goes to a bridging F that isn't bonded to that Al atom. 4 of the lowest paths were then tried in DFT. The record gives one that runs downhill from the gas if there is one, and otherwise the lowest, preferring those without side reactions. Each saddle has a negative curvature in DFT, and was followed down on both sides. A lower path, or another reaction altogether, may exist. Any barrier between the gas and the path's start wasn't searched for in DFT. Where a path's products lie above its saddle, it was ranked mostly by their energy in the potential. The potential also searched for deeper bound states, from about 30 starts in which the ligand had already passed.", "zero_point_terms": "They are harmonic, from the vibrations of 19 atoms at and around the reacting bonds, with all the others held.", "warnings": "The optimiser's points go through the program's interface for dynamics, which can warn of a trajectory's energy whenever the search jumps to an unrelated structure. A real change of electronic state at a given structure shows against its single point, and is then listed as a doubt."}, "known_errors": ["This sort missed our check against the temperatures at which chlorosilanes begin to exchange Cl for F on fluoride powders, which tests only an order. Over 14 cases, the path's highest point over the free reagent in r²SCAN+rVV10 put 16 of 22 like pairs (73%) in the measured order, where the mark was 75% and chance gives 50%. No other reagent or sort of surface was tested. Si(CH₃)₄, which doesn't react, lay above SiCl₄ on 5 of the 5 fluorides that have both values, where the mark was 5 of 6. No single step's measured barrier was found.", "A search with twice the effort and another seed led DFT to a highest saddle or a product over 0.1 eV lower in 8 of 28 repeated cases (by up to 1.19 eV), and to another sort of outcome in 3. On bare oxides alone, it found a lower one in 4 of 7. A finer k-mesh changed 14 cases' energies by 0.003 eV on average (0.4% of their mean size), and by at most 0.01.", "Molecules and crystals passed our check of the changes between like cases, against measured or tabulated enthalpies, which include the vibrations that these energies lack. r²SCAN+rVV10's mean errors, with their shares of the enthalpies' mean size, were 0.17 eV (5%) for 19 sublimations of halides, 0.10 eV (9%) for 13 gaseous dimers and adducts, 0.31 eV (33%) for 9 gas reactions that each exchange two to four F for Cl (half of it from InF₃ alone) and 0.33 eV (35%) for 4 reactions that form gaseous acetylacetonates. In the first two groups its values mostly lie above the enthalpies. On r²SCAN+rVV10's structures the four shares were 4, 8, 50 and 52% in HSE06-D3(BJ); 11, 10, 39 and 46% in rev-vdW-DF2; 43, 42, 41 and 53% in RPBE; 4, 5, 35 and 24% in ωB97M-V.", "Energies are electronic ones, extrapolated to no smearing, with no zero-point, thermal or entropy terms and no spin–orbit coupling. They hold for this slab and coverage, and the slab's size wasn't varied for this case."], "reacting_bonds": {"site_and_mechanism": "Si goes to a terminal F that isn't bonded to that Al atom", "bonds_to_form": ["Cl195–Al16", "Si193–F178"], "bonds_to_break": ["Si193–Cl195"]}, "outcome": "One saddle was found on the path. This path's largest rise is from the adsorbed complex to the products apart. Off this path, a larger rise is the leaving molecule's desorption (with any later settling of the surface), after the exchange, from the most strongly bound state that a separate search found.", "values": [{"quantity": "barrier", "definition": "The energy of the saddle less that of the adsorbed complex. The path itself starts 0.13 eV above the latter, and no barrier between those two was calculated.", "eV": {"r²SCAN+rVV10": 0.6, "HSE06-D3(BJ)": 0.64, "rev-vdW-DF2": 0.61, "RPBE": 0.77, "ωB97M-V": 0.6}, "agreement": "The slab's 4 methods with dispersion span 0.04 eV, or 7% of r²SCAN+rVV10's value.", "zero_point_term_to_add_eV": {"r²SCAN+rVV10": -0.01}}, {"quantity": "saddle's energy from the gas", "definition": "The energy of the saddle less that of the reactants apart. It's negative where the saddle lies below the gas's level.", "eV": {"r²SCAN+rVV10": -0.51, "HSE06-D3(BJ)": -0.41, "rev-vdW-DF2": -0.32, "RPBE": 0.72, "ωB97M-V": -0.5}, "agreement": "The slab's 4 methods with dispersion agree on the sign, and span 0.19 eV, or 37% of r²SCAN+rVV10's value. RPBE, without dispersion, has the opposite sign to r²SCAN+rVV10.", "zero_point_term_to_add_eV": {"r²SCAN+rVV10": 0.03}}, {"quantity": "reverse barrier", "definition": "The energy of the saddle less that of the path's end.", "eV": {"r²SCAN+rVV10": 0.44, "HSE06-D3(BJ)": 0.44, "rev-vdW-DF2": 0.39, "RPBE": 0.43, "ωB97M-V": 0.47}, "agreement": "The slab's 4 methods with dispersion span 0.08 eV, or 18% of r²SCAN+rVV10's value.", "zero_point_term_to_add_eV": {"r²SCAN+rVV10": 0.0}}, {"quantity": "largest rise", "definition": "Each method's own largest rise from one state to a later one, between the reactants and the products, among the path's states that it calculated. In r²SCAN+rVV10 it's from the adsorbed complex to the products apart.", "eV": {"r²SCAN+rVV10": 1.07, "HSE06-D3(BJ)": 0.99, "rev-vdW-DF2": 0.91, "RPBE": 0.77, "ωB97M-V": 1.03}, "agreement": "The slab's 4 methods with dispersion span 0.16 eV, or 15% of r²SCAN+rVV10's value.", "zero_point_term_to_add_eV": {"r²SCAN+rVV10": -0.04}}, {"quantity": "adsorption energy", "definition": "The energy of the adsorbed complex less that of the reactants apart. It's negative where the gas binds, before it reacts. Only places near the reacting sites were searched.", "eV": {"r²SCAN+rVV10": -1.11, "HSE06-D3(BJ)": -1.04, "rev-vdW-DF2": -0.93, "RPBE": -0.05, "ωB97M-V": -1.1}, "agreement": "The slab's 4 methods with dispersion agree on the sign, and span 0.18 eV, or 16% of r²SCAN+rVV10's value. RPBE, without dispersion, has the same sign as r²SCAN+rVV10.", "zero_point_term_to_add_eV": {"r²SCAN+rVV10": 0.03}}, {"quantity": "reaction energy", "definition": "The energy of the products apart less that of the reactants apart. It's negative where the step releases energy. The surface after was relaxed from this path's end, and may not be in its lowest form.", "eV": {"r²SCAN+rVV10": -0.04, "HSE06-D3(BJ)": -0.05, "rev-vdW-DF2": -0.01, "RPBE": 0.09, "ωB97M-V": -0.07}, "agreement": "The slab's 4 methods with dispersion agree on the sign, and span 0.06 eV. RPBE, without dispersion, has the opposite sign to r²SCAN+rVV10.", "zero_point_term_to_add_eV": {"r²SCAN+rVV10": -0.01}}, {"quantity": "reaction energy before anything leaves", "definition": "The energy of the path's end less that of the reactants apart.", "eV": {"r²SCAN+rVV10": -0.95, "HSE06-D3(BJ)": -0.85, "rev-vdW-DF2": -0.71, "RPBE": 0.3, "ωB97M-V": -0.97}, "agreement": "The slab's 4 methods with dispersion agree on the sign, and span 0.26 eV, or 27% of r²SCAN+rVV10's value. RPBE, without dispersion, has the opposite sign to r²SCAN+rVV10.", "zero_point_term_to_add_eV": {"r²SCAN+rVV10": 0.03}}, {"quantity": "desorption energy of what leaves", "definition": "The energy of the products apart less that of the path's end. It includes the surface's relaxation afterwards, and no barrier to it was searched for.", "eV": {"r²SCAN+rVV10": 0.91, "HSE06-D3(BJ)": 0.8, "rev-vdW-DF2": 0.69, "RPBE": -0.21, "ωB97M-V": 0.91}, "agreement": "The slab's 4 methods with dispersion agree on the sign, and span 0.22 eV, or 24% of r²SCAN+rVV10's value. RPBE, without dispersion, has the opposite sign to r²SCAN+rVV10.", "zero_point_term_to_add_eV": {"r²SCAN+rVV10": -0.04}}, {"quantity": "energy of the deepest bound state that a separate search found", "definition": "From the reactants apart. The potential proposed it, and DFT relaxed it. The way into it wasn't calculated. In it the exchange is done, and the molecule that is to leave is still adsorbed. It has the bonds Al45–Cl195 2.15, Al47–F170 1.83, F170–Si193 1.71, Si193–H194 1.47, Si193–C196 1.84 and Si193–C200 1.84 Å.", "eV": {"r²SCAN+rVV10": -1.73, "HSE06-D3(BJ)": -1.64, "rev-vdW-DF2": -1.48, "RPBE": -0.56, "ωB97M-V": -1.74}, "agreement": "The slab's 4 methods with dispersion agree on the sign, and span 0.26 eV, or 15% of r²SCAN+rVV10's value. RPBE, without dispersion, has the same sign as r²SCAN+rVV10."}, {"quantity": "rise from that state", "definition": "The energy of the leaving gas and the surface after the step, less that state's. It is the leaving molecule's desorption (with any later settling of the surface), after the exchange, from the most strongly bound state that a separate search found. It matters only if the molecule reaches that state. The other values count from the path's own states.", "eV": {"r²SCAN+rVV10": 1.69, "HSE06-D3(BJ)": 1.59, "rev-vdW-DF2": 1.47, "RPBE": 0.64, "ωB97M-V": 1.67}, "agreement": "The slab's 4 methods with dispersion span 0.22 eV, or 13% of r²SCAN+rVV10's value."}], "rate_constants": {"about": "log₁₀ of rates in s⁻¹ over one saddle at one site, by harmonic transition-state theory. Each takes its method's energies, and r²SCAN+rVV10's quantum vibrations of the atoms that the zero-point terms cover, with those under 50 cm⁻¹ raised to that. The spread is that of the methods with dispersion. It isn't the whole error, since tunnelling, other paths, anharmonic motion and the other atoms' entropy are left out. None is given where a barrier is too low for the theory, or from a molecule that the method binds by under 3kT. They haven't been checked against measurements, and aren't rates of growth or etching.", "tables": [{"of": "From the gas over the saddle. It's for a free site and an ideal gas at 1 Torr, and holds while adsorbed molecules mostly desorb again. None is given where they would mostly fill the site. The products lie above this saddle, so the whole step can be far slower.", "rates": [{"celsius": 150, "log10_per_second": {"r²SCAN+rVV10": null, "HSE06-D3(BJ)": 3.9, "rev-vdW-DF2": 2.8, "RPBE": -9.5, "ωB97M-V": null}}, {"celsius": 250, "log10_per_second": {"r²SCAN+rVV10": 4.2, "HSE06-D3(BJ)": 3.2, "rev-vdW-DF2": 2.3, "RPBE": -7.7, "ωB97M-V": 4.1}, "spread_in_decades": 1.9}, {"celsius": 350, "log10_per_second": {"r²SCAN+rVV10": 3.5, "HSE06-D3(BJ)": 2.7, "rev-vdW-DF2": 1.9, "RPBE": -6.5, "ωB97M-V": 3.5}, "spread_in_decades": 1.6}]}, {"of": "From the adsorbed complex over the saddle. The molecule can desorb instead, so this doesn't rank gases by how readily they react. The products lie above this saddle, so the whole step can be far slower.", "rates": [{"celsius": 150, "log10_per_second": {"r²SCAN+rVV10": 5.1, "HSE06-D3(BJ)": 4.6, "rev-vdW-DF2": 4.9, "RPBE": null, "ωB97M-V": 5.1}, "spread_in_decades": 0.5}, {"celsius": 250, "log10_per_second": {"r²SCAN+rVV10": 6.4, "HSE06-D3(BJ)": 6.1, "rev-vdW-DF2": 6.3, "RPBE": null, "ωB97M-V": 6.4}, "spread_in_decades": 0.3}, {"celsius": 350, "log10_per_second": {"r²SCAN+rVV10": 7.3, "HSE06-D3(BJ)": 7.0, "rev-vdW-DF2": 7.2, "RPBE": null, "ωB97M-V": 7.3}, "spread_in_decades": 0.3}]}, {"of": "Backwards from the path's end over the saddle. The molecule can desorb instead, so this doesn't rank gases by how readily they react.", "rates": [{"celsius": 150, "log10_per_second": {"r²SCAN+rVV10": 7.0, "HSE06-D3(BJ)": 7.0, "rev-vdW-DF2": 7.6, "RPBE": null, "ωB97M-V": 6.6}, "spread_in_decades": 1.0}, {"celsius": 250, "log10_per_second": {"r²SCAN+rVV10": 8.0, "HSE06-D3(BJ)": 8.0, "rev-vdW-DF2": 8.5, "RPBE": null, "ωB97M-V": 7.7}, "spread_in_decades": 0.8}, {"celsius": 350, "log10_per_second": {"r²SCAN+rVV10": 8.7, "HSE06-D3(BJ)": 8.6, "rev-vdW-DF2": 9.1, "RPBE": null, "ωB97M-V": 8.4}, "spread_in_decades": 0.7}]}]}, "notes": ["Once the gas had left, the ligand moved to another atom, from Al16 to Al18."], "states": {"about": "All of these are r²SCAN+rVV10's, unless a key names another method. An atom's number is its place in the cell, and a bonded neighbour is any atom within about 1.3 times the sum of the covalent radii, which at a saddle can be a mere contact. Energies count from the surface before the step, with any arriving gas far away. An imaginary wavenumber is from DFT's curvature along a direction that the optimiser's model gave, so its size is a lower limit. A slab's gap and edges are those of the whole thin slab at its k-points, surface states and underside included, so they aren't the material's own. Where a molecule has no bound empty level, its LUMO is a state of its box. The dipole is the whole cell's, and is positive where its positive end is on top.", "in_order": [{"state": "the surface before the step", "is": "a minimum", "bonded_neighbours_Å": {"Al16": "F102 1.73, F103 1.75, F101 1.76, F100 1.76, F104 1.76", "F178": "Al18 1.66"}, "bader_charges_e": {"Al16": 2.66, "F178": -0.87}, "gap_eV": {"r²SCAN+rVV10": 6.76, "HSE06-D3(BJ)": 8.19}, "band_edges_from_the_vacuum_eV": {"r²SCAN+rVV10": {"highest_filled": -10.18, "lowest_empty": -3.42}, "HSE06-D3(BJ)": {"highest_filled": -11.36, "lowest_empty": -3.17}}, "dipole_e_Å": 0.0}, {"state": "the arriving gas", "is": "a molecule of SiC₂H₇Cl", "lengths_Å": {"Si193–Cl195": 2.07}, "bonded_neighbours_Å": {"Si193": "H194 1.48, C196 1.86, C200 1.86, Cl195 2.07", "Cl195": "Si193 2.07"}, "bader_charges_e": {"Si193": 2.92, "Cl195": -0.8}, "homo_lumo_gap_eV": {"r²SCAN+rVV10": 7.35, "HSE06-D3(BJ)": 7.63}}, {"state": "the adsorbed complex", "is": "a minimum off the path, the lowest that was found with the gas whole, which may lie at another site", "energy_eV": -1.11, "lengths_Å": {"Si193–Cl195": 2.16, "Cl195–Al16": 2.4, "Cl195–F178": 2.87}, "bonded_neighbours_Å": {"Al16": "F103 1.77, F101 1.79, F100 1.79, F104 1.79, F102 1.81, Cl195 2.40", "F178": "Al18 1.66", "Si193": "H194 1.47, C196 1.84, C200 1.85, Cl195 2.16", "Cl195": "Si193 2.16, Al16 2.40"}, "bader_charges_e": {"Al16": 2.65, "F178": -0.87, "Si193": 2.89, "Cl195": -0.78, "sum over the atoms from the gas": 0.08}, "gap_eV": {"r²SCAN+rVV10": 5.78, "HSE06-D3(BJ)": 6.67}, "dipole_e_Å": 0.95}, {"state": "the path's start", "is": "a minimum", "energy_eV": -0.98, "lengths_Å": {"Cl195–Al16": 2.43, "Si193–F178": 3.05, "Si193–Cl195": 2.17}}, {"state": "the saddle", "is": "a saddle", "energy_eV": -0.51, "lengths_Å": {"Cl195–Al16": 2.27, "Si193–F178": 1.93, "Si193–Cl195": 2.54}, "angles_deg": {"Si193–Cl195–Al16": 117, "Cl195–Si193–F178": 75}, "imaginary_wavenumber_per_cm": 122, "bonded_neighbours_Å": {"Al16": "F101 1.79, F103 1.79, F100 1.80, F104 1.83, F102 1.85, Cl195 2.27", "F178": "Al18 1.75, Si193 1.93", "Si193": "H194 1.48, C196 1.84, C200 1.87, F178 1.93, Cl195 2.54", "Cl195": "Al16 2.27, Si193 2.54"}, "bader_charges_e": {"Al16": 2.64, "F178": -0.91, "Si193": 2.9, "Cl195": -0.75}, "gap_eV": {"r²SCAN+rVV10": 5.1, "HSE06-D3(BJ)": 5.97}, "dipole_e_Å": 0.76}, {"state": "the path's end", "is": "a minimum", "energy_eV": -0.95, "lengths_Å": {"Cl195–Al16": 2.17, "Si193–F178": 1.73, "Si193–Cl195": 3.27}, "bonded_neighbours_Å": {"Al16": "F101 1.79, F103 1.81, F100 1.82, F104 1.87, F102 1.88, Cl195 2.17", "F178": "Si193 1.73, Al18 1.83", "Si193": "H194 1.47, F178 1.73, C196 1.83, C200 1.84", "Cl195": "Al16 2.17"}, "bader_charges_e": {"Al16": 2.63, "F178": -0.91, "Si193": 2.98, "Cl195": -0.8}, "gap_eV": {"r²SCAN+rVV10": 4.78, "HSE06-D3(BJ)": 5.7}, "dipole_e_Å": 0.96}, {"state": "the surface after the step", "is": "a minimum", "lengths_Å": {"Cl195–Al16": 3.82}, "bonded_neighbours_Å": {"Al16": "F102 1.73, F103 1.75, F100 1.76, F101 1.76, F104 1.77", "Cl195": "Al18 2.14"}, "bader_charges_e": {"Al16": 2.66, "Cl195": -0.81}, "gap_eV": {"r²SCAN+rVV10": 5.27, "HSE06-D3(BJ)": 6.19}, "band_edges_from_the_vacuum_eV": {"r²SCAN+rVV10": {"highest_filled": -8.7, "lowest_empty": -3.43}, "HSE06-D3(BJ)": {"highest_filled": -9.37, "lowest_empty": -3.18}}, "dipole_e_Å": -0.01, "other_bonds_since_the_reactants": "Al18–Cl195 formed"}, {"state": "the leaving gas", "is": "a molecule of SiC₂H₇F", "lengths_Å": {"Si193–F178": 1.61}, "bonded_neighbours_Å": {"F178": "Si193 1.61", "Si193": "H194 1.49, F178 1.61, C196 1.85, C200 1.85"}, "bader_charges_e": {"F178": -0.88, "Si193": 3.03}, "homo_lumo_gap_eV": {"r²SCAN+rVV10": 7.65, "HSE06-D3(BJ)": 7.99}}]}, "structures": {"about": "Positions in Å of the reacting groups and the atoms that hold them, with the vacuum along +z. The minima and saddles are r²SCAN+rVV10's. The slab is periodic in its plane, so two bonded atoms may be printed a cell apart.", "the path's start": "Al16 10.95 3.84 14.73; Al18 10.83 0.37 14.90; F100 12.70 4.09 14.44; F101 10.74 5.57 15.05; F102 10.58 4.12 12.98; F103 9.23 3.53 15.09; F104 11.19 2.09 14.43; F178 10.56 0.70 16.52; Si193 10.42 2.76 18.76; H194 10.43 3.94 19.65; Cl195 11.49 3.63 17.08; C196 11.55 1.44 19.39; H197 11.61 0.62 18.68; H198 12.55 1.84 19.57; H199 11.16 1.06 20.33; C200 8.70 2.25 18.36; H201 8.20 2.03 19.30; H202 8.14 3.04 17.86; H203 8.70 1.35 17.75", "the saddle": "Al16 10.97 3.81 14.77; Al18 10.85 0.37 14.81; F100 12.71 4.09 14.39; F101 10.75 5.56 15.06; F102 10.60 4.11 12.99; F103 9.22 3.49 15.00; F104 11.19 2.05 14.34; F178 10.63 0.75 16.50; Si193 9.91 1.60 18.07; H194 9.44 2.86 18.70; Cl195 11.35 3.37 16.97; C196 11.12 0.76 19.18; H197 11.34 -0.26 18.85; H198 12.05 1.32 19.23; H199 10.70 0.72 20.18; C200 8.29 0.73 17.73; H201 7.82 0.55 18.70; H202 7.60 1.41 17.21; H203 8.36 -0.24 17.23", "the path's end": "Al16 11.00 3.84 14.84; Al18 10.86 0.35 14.81; F100 12.73 4.10 14.36; F101 10.72 5.61 15.02; F102 10.62 4.09 13.01; F103 9.23 3.51 15.01; F104 11.18 2.03 14.42; F178 10.62 0.62 16.61; Si193 9.61 1.00 17.95; H194 8.87 2.19 17.52; Cl195 11.43 3.53 16.95; C196 10.74 1.17 19.39; H197 11.30 0.24 19.53; H198 11.43 2.00 19.27; H199 10.15 1.33 20.29; C200 8.52 -0.48 18.06; H201 7.81 -0.34 18.88; H202 7.90 -0.68 17.17; H203 9.07 -1.40 18.26", "the deeper bound state": "Al16 10.92 3.89 14.52; Al18 10.83 0.39 14.91; Al45 14.41 3.86 14.90; Al47 14.31 0.36 14.67; F100 12.66 4.13 14.37; F101 10.79 5.53 15.14; F102 10.50 4.21 12.88; F103 9.29 3.57 15.10; F104 11.20 2.15 14.43; F170 14.75 0.05 16.42; F178 10.57 0.80 16.51; Si193 14.79 0.04 18.13; H194 15.23 1.41 18.42; Cl195 14.01 4.37 16.95; C196 16.02 -1.26 18.56; H197 15.69 -2.23 18.18; H198 17.00 -1.01 18.15; H199 16.12 -1.33 19.65; C200 13.05 -0.29 18.61; H201 12.94 -0.20 19.69; H202 12.35 0.41 18.14; H203 12.76 -1.31 18.32"}, "run_times": ["search for a molecule's low forms with the learned potential OrbMol-v2, 2 runs (11 atoms): 16 s each on 8 vCPUs (AMD EPYC).", "search for the step's paths with the learned potential PET-MAD and D3(BJ) (203 atoms): 5,839 s on 16 vCPUs (AMD EPYC).", "r²SCAN+rVV10 relaxation, with the learned potential PET-MAD choosing the steps, 13 runs (192 to 203 atoms): 61 to 230 s each on 16 vCPUs (AMD EPYC).", "r²SCAN+rVV10 single point, with a search for lower electronic states, 16 runs (192 to 203 atoms): 75 to 348 s each on 16 vCPUs (AMD EPYC, Intel Xeon).", "r²SCAN+rVV10 relaxation of a molecule in the DFT code, with the learned potential PET-MAD choosing the steps, 3 runs (11 atoms): 23 to 27 s each on 8 vCPUs (AMD EPYC).", "r²SCAN+rVV10 single point of a molecule in the DFT code, with a search for lower electronic states, 5 runs (11 atoms): 29 to 39 s each on 8 vCPUs (AMD EPYC).", "r²SCAN+rVV10 search for saddles and their ends in the DFT code, with the learned potential PET-MAD choosing the steps (203 atoms): 1,193 s on 16 vCPUs (AMD EPYC).", "rev-vdW-DF2 single point of a molecule in the DFT code, with a search for lower electronic states, 4 runs (11 atoms): 20 to 28 s each on 8 vCPUs (AMD EPYC).", "RPBE single point of a molecule in the DFT code, with a search for lower electronic states, 4 runs (11 atoms): 12 to 15 s each on 8 vCPUs (AMD EPYC).", "HSE06-D3(BJ) single point of a molecule in the DFT code, with a search for lower electronic states, 4 runs (11 atoms): 26 to 35 s each on 8 vCPUs (AMD EPYC).", "ωB97M-V single point of a molecule in the DFT code, with a search for lower electronic states, 2 runs (11 atoms): 82 to 90 s each on 8 vCPUs (AMD EPYC).", "rev-vdW-DF2 single point, with a search for lower electronic states, 4 runs (192 to 203 atoms): 48 to 139 s each on 16 vCPUs (AMD EPYC, Intel Xeon).", "RPBE single point, with a search for lower electronic states, 4 runs (192 to 203 atoms): 39 to 70 s each on 16 vCPUs (AMD EPYC, Intel Xeon).", "HSE06-D3(BJ) single point, with a search for lower electronic states, 2 runs (192 to 203 atoms): 21 to 22 s each on one H100.", "ωB97M-V single point, with a search for lower electronic states, 3 runs (192 atoms): 36 to 45 s each on one H200.", "rev-vdW-DF2 single points on 4 structures in the DFT code, with a search for lower electronic states (203 atoms): 253 s on 16 vCPUs (AMD EPYC).", "RPBE single points on 4 structures in the DFT code, with a search for lower electronic states (203 atoms): 217 s on 16 vCPUs (AMD EPYC).", "HSE06-D3(BJ) single points on 4 structures in the DFT code, with a search for lower electronic states (203 atoms): 92 s on one H200.", "ωB97M-V single points on 4 structures in the DFT code, with a search for lower electronic states (203 atoms): 190 s on one H100.", "r²SCAN+rVV10 force constants by finite differences in the DFT code, 5 runs (192 to 203 atoms): 507 to 1,844 s each on 16 vCPUs (AMD EPYC).", "r²SCAN+rVV10 force constants by finite differences in the DFT code, 2 runs (11 atoms): 246 to 279 s each on 8 vCPUs (AMD EPYC).", "search for bound states with the learned potential PET-MAD and D3(BJ) (203 atoms): 699 s on 16 vCPUs (AMD EPYC).", "ωB97M-V single point, with a search for lower electronic states (203 atoms): 51 s on one H100.", "HSE06-D3(BJ) single point, with a search for lower electronic states, 2 runs (192 atoms): 16 to 17 s each on one H200.", "search for low forms with the learned potential PET-MAD and D3(BJ) (192 atoms): 3,221 s on 16 vCPUs (AMD EPYC).", "r²SCAN+rVV10 relaxation of a molecule in the DFT code, with the learned potential OrbMol-v2 choosing the steps, 2 runs (11 atoms): 19 to 21 s each on 16 vCPUs (AMD EPYC).", "a run of the DFT code that needed more memory, 2 runs (11 atoms): 24 to 42 s each on 8 vCPUs (AMD EPYC).", "ωB97M-V single point of a molecule in the DFT code, with a search for lower electronic states (11 atoms): 19 s on one H100.", "ωB97M-V single point of a molecule in the DFT code, with a search for lower electronic states (11 atoms): 17 s on one H200."]}